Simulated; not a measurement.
{"formula": "Ga5As3Se3", "space_group": "Pmm2", "property": "band gap under pressure", "method": {"name": "r²SCAN+rVV10, from cells of slightly less and more volume with the shape and atoms relaxed, at 0 K", "program": "dft", "known_error": "In our tests of r²SCAN on nine mostly stiff crystals without moments, the gap's dE/d ln V was on average 1.0 eV from the measured one and its dE/dP 7 meV per GPa, though a soft crystal's error per GPa can be many times that."}, "caution": "The crystal's structure or ground state is in some doubt; see the notes after the results.", "structure": {"cell": {"a": 3.932, "b": 11.768, "c": 5.62}, "sites": [["Ga", "1a", 0, 0, 0], ["Ga", "2g", 0, 0.3419, 0.0079], ["Ga", "2h", 0.5, 0.1695, 0.5033], ["As", "1c", 0.5, 0, 0.2541], ["As", "2g", 0, 0.1718, 0.7573], ["Se", "1b", 0, 0.5, 0.7553], ["Se", "2h", 0.5, 0.3454, 0.2768]], "relaxed_in": "r²SCAN+rVV10", "starting_structure": "a calculated one, made by putting other elements into a structure from the Materials Project or the Crystallography Open Database and relaxing it with the learned potential PET-OMat"}, "values": {"gap_slope_with_pressure_meV_per_GPa": 71.3, "gap_slope_with_log_volume_eV": -3.84, "least_direct_gap_slope_with_log_volume_eV": -3.85, "hydrostatic_bulk_modulus_GPa": 53.9}, "ground_state": {"method": "r²SCAN+rVV10", "program": "dft", "energy_above_hull_meV_per_atom": 7, "band_gap_eV": 0.95, "magnetic_order": "none"}, "notes_on_the_results": {"notes": ["With 2% less and more volume (steps of 0.02 in ln V), and the shape and atoms relaxed, the pressure changes by +1.13 and −1.03 GPa, which is a bulk modulus of 53.9 GPa. Each 1% of volume changes a by 0.29%, b by 0.31% and c by 0.40%.", "The r²SCAN+rVV10 gap changes by +75 meV when squeezed and by −79 meV when stretched, so dE/d ln V is −3.84 eV and dE/dP is 71.3 meV per GPa.", "The gap stays direct, so the least direct gap has nearly the same slope.", "The remaining notes are on the crystal's structure and ground state.", "At its size, the gap in r²SCAN+rVV10 is typically 20 to 40% too narrow, by our tests, and can be under half the real one."]}, "run_times": {"this_property": ["r²SCAN+rVV10 relaxation in a fixed cell, 8 runs (11 atoms, 140 k-points): from 12 s (1 step) to 29 s (5 steps) on 16 vCPUs (AMD EPYC), summing to 2.8 min.", "r²SCAN+rVV10 single point with band energies (11 atoms, 32 k-points, bands at 36 k-points): 22 s on 4 vCPUs (AMD EPYC).", "r²SCAN+rVV10 single point with band energies, 2 runs (11 atoms, bands at 36 k-points): 11 s (80 k-points) and 13 s (100 k-points) on 16 vCPUs (AMD EPYC).", "Together these used 52 vCPU-minutes."]}}